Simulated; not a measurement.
{"formula": "C20H28Ag2N4O10S2", "space_group": "P-1", "property": "band gap under pressure", "method": {"name": "r²SCAN+rVV10, from cells of slightly less and more volume with the shape and atoms relaxed, at 0 K", "program": "dft", "known_error": "In our tests of r²SCAN on nine mostly stiff crystals without moments, the gap's dE/d ln V was on average 1.0 eV from the measured one and its dE/dP 7 meV per GPa, though a soft crystal's error per GPa can be many times that."}, "notes": ["Its molecules, chains or layers are only weakly bound to one another, so the modulus, and any slope per GPa, is rough.", "The remaining notes are on the crystal's structure and ground state.", "r²SCAN+rVV10 puts Cu's and Ag's filled d levels too high, so such a compound's gap is typically 0.6 to 1.1 eV too narrow, and can close."], "structure": {"cell": {"a": 5.011, "b": 10.451, "c": 12.546, "alpha": 81.46, "beta": 77.85, "gamma": 80.76}, "sites": [["Ag", "2i", 0.2087, 0.4081, 0.3545], ["C", "2i", -0.006, 0.1664, 0.5728], ["C", "2i", 0.0675, 0.6413, 0.0336], ["C", "2i", 0.1689, 0.5557, 0.1158], ["C", "2i", 0.1618, 0.3528, 0.7491], ["C", "2i", 0.1616, 0.2683, 0.9372], ["C", "2i", 0.2553, 0.0809, 0.5351], ["C", "2i", 0.2788, 0.3533, 0.6289], ["C", "2i", 0.2785, 0.2654, 0.8267], ["C", "2i", 0.3582, 0.0755, 0.4232], ["C", "2i", 0.3993, 0.0048, 0.6114], ["O", "2i", 0.0134, 0.774, 0.7744], ["O", "2i", 0.1984, 0.9578, 0.1189], ["O", "2i", 0.2805, 0.6755, 0.642], ["O", "2i", 0.3518, 0.9189, 0.8981], ["O", "2i", 0.441, 0.7015, 0.7838], ["N", "2i", 0.0576, 0.5582, 0.2221], ["N", "2i", 0.24, 0.7181, 0.7335], ["H", "2i", 0.0874, 0.8581, 0.3398], ["H", "2i", 0.0119, 0.0042, 0.1245], ["H", "2i", 0.1624, 0.8399, 0.4743], ["H", "2i", 0.1663, 0.6372, 0.9485], ["H", "2i", 0.2403, 0.9287, 0.0458], ["H", "2i", 0.2462, 0.2004, 0.9997], ["H", "2i", 0.2461, 0.1327, 0.3629], ["H", "2i", 0.3439, 0.4812, 0.0974], ["H", "2i", 0.3205, 0.0083, 0.6987], ["H", "2i", 0.3559, 0.4461, 0.5955], ["H", "2i", 0.3918, 0.8377, 0.8644], ["H", "2i", 0.4476, 0.2744, 0.6135], ["H", "2i", 0.4583, 0.1961, 0.8013], ["H", "2i", 0.5255, 0.9572, 0.8825], ["S", "2i", 0.0227, 0.3413, 0.5493]], "relaxed_in": "r²SCAN+rVV10", "starting_structure": "a measured one from the Crystallography Open Database"}, "values": {"gap_slope_with_pressure_meV_per_GPa": -94.8, "gap_slope_with_log_volume_eV": 1.43, "least_direct_gap_slope_with_log_volume_eV": 1.89, "hydrostatic_bulk_modulus_GPa": 15.1}, "ground_state": {"method": "r²SCAN+rVV10", "program": "dft", "energy_above_hull_meV_per_atom": 299, "band_gap_eV": 2.64, "magnetic_order": "none"}, "notes_on_the_results": {"notes": ["With 2% less and more volume (steps of 0.02 in ln V), and the shape and atoms relaxed, the pressure changes by +0.33 and −0.27 GPa, which is a bulk modulus of 15.1 GPa. Each 1% of volume changes a by 0.48%, b by 0.45% and c by −0.02%, and the angles too.", "The r²SCAN+rVV10 gap changes by −29 meV when squeezed and by +28 meV when stretched, so dE/d ln V is 1.43 eV and dE/dP is −94.8 meV per GPa.", "The least direct gap changes by −37 meV when squeezed and by +39 meV when stretched, so its dE/d ln V is 1.89 eV and its dE/dP is −124.9 meV per GPa.", "The remaining notes are on the crystal's structure and ground state.", "Its volume ends 7% smaller than in the measured structure from which it began. The calculation leaves out thermal and zero-point expansion."]}, "run_times": {"this_property": ["r²SCAN+rVV10 relaxation in a fixed cell, 9 runs (66 atoms, 72 k-points): from 42 s (1 step) to 2.3 min (10 steps) on 16 vCPUs (AMD EPYC), summing to 15 min.", "r²SCAN+rVV10 single point with band energies, 3 runs (66 atoms, 20 k-points, bands at 38 k-points): 20 to 25 s each on 16 vCPUs (AMD EPYC), summing to 70 s.", "Together these used 4.3 vCPU-hours."]}}